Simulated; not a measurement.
{"formula": "HfZnGe2", "space_group": "P4/nmm", "property": "relaxed structure and formation energy", "method": {"name": "r²SCAN", "program": "dft", "known_error": "On alloys and other crystals with few anions or none in our tests, it missed measured formation enthalpies by 0.05 eV per atom and volumes by 1.5% on average. Its competing phases and elements may have used one too. Put on one zero, their energies agreed within 0.13 meV per atom in nine of ten, but about one magnetic run in fifty ended in another state."}, "notes": ["A learned potential took the relaxation's first steps, and DFT finished it. No distortion of lower symmetry was looked for, except any that an order of spins or orbitals brings, so the crystal may be unstable against one.", "The values with spin–orbit coupling rest on a further run, with no atom moved. All the others leave it out.", "The hull is built from a list of measured and predicted phases of these elements, in the same method. Most of those were relaxed by a learned potential and then loosely by DFT, which in a few left the potential's cell as it was.", "In our tests the cohesive energies of 22 transition metals missed by 0.4 eV per atom on average, and a compound carries its elements' errors in proportion.", "The states at the Fermi level are averaged over about 0.1 eV.", "A label such as Ge1 counts that element's sites, in the structure's order.", "The formation energy is relative to hcp Hf, hcp Zn and diamond Ge.", "Our list of phases has no other structure of this formula, so none was compared."], "structure": {"origin_choice": 2, "cell": {"a": 3.79, "c": 9.409}, "sites": [["Hf", "2c", 0.25, 0.25, 0.2719], ["Zn", "2a", 0.75, 0.25, 0], ["Ge", "2b", 0.75, 0.25, 0.5], ["Ge", "2c", 0.25, 0.25, 0.807]], "relaxed_in": "r²SCAN", "before_relaxation": {"source": "a calculated one from the Alexandria database", "space_group": "P4/nmm", "origin_choice": 2, "cell": {"a": 3.853, "c": 9.274}, "sites": [["Hf", "2c", 0.25, 0.25, 0.2691], ["Zn", "2a", 0.75, 0.25, 0], ["Ge", "2b", 0.75, 0.25, 0.5], ["Ge", "2c", 0.25, 0.25, 0.7989]]}}, "values": {"formation_energy_eV_per_atom": -0.353, "energy_above_hull_meV_per_atom": 6, "cohesive_energy_eV_per_atom": 4.25, "band_gap_eV": 0.0, "states_at_fermi_level_per_eV_per_atom": 0.15, "unenhanced_sommerfeld_coefficient_mJ_per_K2_per_mol_of_atoms": 0.36, "density_g_per_cm3": 9.56, "volume_Å3_per_atom": 16.9, "magnetic_order": "none", "formation_energy_with_spin_orbit_eV_per_atom": -0.352, "band_gap_with_spin_orbit_eV": 0.0, "states_at_fermi_level_with_spin_orbit_per_eV_per_atom": 0.15, "dimensions_of_bonding": 3, "is_polar": false, "nearest_neighbours_Å": {"Zn–Ge": 2.62, "Ge–Ge": 2.68, "Hf–Ge": 2.78}, "neighbours": {"Hf": "8 Ge (4 at 2.78 and 4 at 2.86 Å) and 4 Zn at 3.18 Å [distorted cuboctahedron]", "Zn": "4 Ge at 2.62 Å, 4 Zn at 2.68 Å and 4 Hf at 3.18 Å [cuboctahedron]", "Ge1": "4 Ge at 2.68 Å and 4 Hf at 2.86 Å", "Ge2": "4 Zn at 2.62 Å and 4 Hf at 2.78 Å"}, "shortest_distances_of_other_pairs_Å": {"Hf–Hf": 3.79}, "lowest_mixture_of_other_formulas": [{"formula": "HfGe2", "space_group": "Cmcm", "share_of_atoms": 0.75, "formation_energy_eV_per_atom": -0.479, "structure_is_from": "the Materials Project"}, {"formula": "Zn", "share_of_atoms": 0.25}], "energy_above_that_mixture_meV_per_atom": 6}, "notes_on_the_results": {"notes": ["The relaxed crystal is itself among the listed phases, one from Alexandria.", "No lower state came from starting with parallel spins.", "It has no gap, as the valence and conduction bands overlap, by at least 0.42 eV.", "With spin–orbit coupling it has no gap, as the valence and conduction bands overlap by at least 0.30 eV. Without it there is none, as they overlap by at least 0.42 eV. The two overlaps come from different k-points, so a change in them needn't all be the coupling's."]}, "run_times": {"relaxation_and_ground_state": ["The learned potential PET-MAD, first guess at the structure, which DFT may not use (8 atoms): 12 s on 4 vCPUs (AMD EPYC).", "r²SCAN single point, 5 runs (8 atoms): from 10 s (256 k-points, light settings) to 16 s (648 k-points) on 4 vCPUs (AMD EPYC), summing to 65 s.", "r²SCAN relaxation (8 atoms, 294 k-points, 5 steps): 17 s on 4 vCPUs (AMD EPYC).", "r²SCAN single point with band energies, 3 runs (8 atoms, 384 k-points): from 10 s (bands at 25 k-points) to 18 s (bands at 160 k-points) on 4 vCPUs (AMD EPYC), summing to 40 s.", "r²SCAN single point with band energies (8 atoms, 384 k-points, bands at 498 k-points): 15 s on 16 vCPUs (AMD EPYC).", "r²SCAN single point with density of states (8 atoms, 128 k-points, 1,024-point k-mesh for the density of states): 19 s on 4 vCPUs (AMD EPYC).", "r²SCAN+SOC single point with density of states (8 atoms, 128 k-points, 1,024-point k-mesh for the density of states): 26 s on 16 vCPUs (AMD EPYC).", "r²SCAN+SOC single point with band energies (8 atoms, 128 k-points, bands at 12 k-points): 23 s on 4 vCPUs (AMD EPYC).", "Together these used 23 vCPU-minutes."]}}